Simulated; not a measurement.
{"formula": "La3Ga5TaO14", "space_group": "P321", "property": "phonon spectrum", "method": {"name": "harmonic phonons by finite displacements in r²SCAN", "program": "Our DFT code for the forces and phonopy 4.13 for the interpolation, with our own scripts for the force constants and sums", "known_error": "In our tests of r²SCAN, 11 of 136 crystals with a measured structure had an imaginary mode, and in 7 crystals whose lowest mode was at 20i to 73i cm⁻¹, VASP's lay within 9 cm⁻¹ of it."}, "notes": ["The force constants are from frozen waves at 4 distinct wavevectors, on a superlattice that is at least 10 Å across. The softest waves were calculated again with more k-points.", "The electrons are smeared by 0.15 eV, which weakens any anomaly that comes from the Fermi surface.", "The zone's boundary is listed only where a wave doubles the cell.", "In a metal an imaginary mode can depend on the functional: in our test on a compound without moments, one of about 70i cm⁻¹ in r²SCAN was a real 75 in PBEsol.", "The k-points can move a metal's low modes far: in our tests a denser mesh raised one by half in one metal, and made a large imaginary one real in another.", "A negative frequency is an imaginary one.", "The values leave out spin–orbit coupling."], "caution": "Some of these results are doubtful; see the notes after them.", "values": {"has_imaginary_modes": true, "most_imaginary_frequency_cm-1": -27, "most_imaginary_at": "Γ", "highest_frequency_cm-1": 729, "optical_frequencies_at_gamma_cm-1": [-27, -27, -16, 88, 88, 94, 97, 97, 112, 112, 115, 130, 130, 141, 166, 170, 171, 171, 180, 180, 193, 197, 217, 217, 222, 222, 235, 236, 236, 261, 271, 271, 291, 291, 300, 300, 313, 317, 339, 339, 422, 422, 465, 465, 476, 486, 486, 496, 496, 497, 506, 548, 562, 567, 567, 597, 597, 633, 635, 641, 641, 642, 666, 666, 720, 729], "frequencies_at_zone_boundary_cm-1": {"M": [-18, -4, 49, 53, 56, 64, 74, 85, 98, 100, 106, 113, 122, 126, 128, 136, 141, 143, 158, 170, 173, 176, 180, 187, 209, 213, 214, 220, 223, 226, 243, 246, 261, 267, 274, 284, 295, 301, 302, 315, 316, 332, 351, 429, 439, 464, 467, 470, 477, 487, 493, 505, 505, 521, 546, 558, 565, 566, 597, 598, 611, 638, 638, 640, 654, 656, 670, 725, 726], "L": [55, 60, 66, 80, 81, 85, 86, 92, 96, 104, 106, 112, 117, 121, 127, 135, 140, 146, 151, 158, 160, 168, 189, 189, 198, 206, 209, 222, 225, 229, 238, 247, 262, 263, 263, 288, 294, 299, 304, 309, 323, 328, 346, 433, 446, 460, 462, 463, 474, 487, 493, 508, 512, 522, 549, 560, 565, 571, 590, 597, 605, 641, 644, 653, 657, 658, 665, 719, 720], "A": [59, 59, 69, 69, 85, 85, 88, 88, 96, 96, 96, 108, 108, 113, 118, 118, 146, 157, 160, 160, 173, 173, 180, 184, 198, 209, 209, 229, 229, 230, 236, 236, 252, 252, 285, 285, 295, 295, 306, 306, 326, 336, 336, 455, 455, 457, 466, 466, 484, 484, 490, 505, 505, 505, 521, 560, 560, 575, 596, 596, 607, 642, 642, 646, 661, 661, 668, 720, 722]}, "dispersion_cm-1": {"(ζ, 0, 0)": {"ζ = 0": [-27, -27, -16, 0, 0, 0, 88, 88, 94, 97, 97, 112, 112, 115, 130, 130, 141, 166, 170, 171, 171, 180, 180, 193, 197, 217, 217, 222, 222, 235, 237, 237, 261, 271, 271, 291, 291, 300, 300, 313, 317, 339, 339, 422, 422, 465, 465, 476, 486, 486, 496, 496, 497, 506, 548, 562, 567, 567, 597, 597, 633, 635, 641, 641, 643, 666, 666, 720, 729], "ζ = 5/24*": [-45, -4, 23, 35, 42, 53, 82, 84, 94, 97, 101, 111, 119, 119, 129, 130, 140, 161, 166, 173, 174, 178, 181, 193, 196, 214, 216, 220, 223, 228, 236, 254, 261, 267, 270, 289, 291, 300, 305, 313, 315, 335, 342, 424, 427, 465, 466, 474, 482, 486, 494, 500, 505, 506, 547, 561, 566, 567, 597, 600, 620, 636, 641, 642, 649, 662, 667, 722, 728], "ζ = 1/4*": [-44, 11, 28, 40, 46, 62, 79, 83, 95, 97, 102, 111, 120, 121, 128, 132, 139, 158, 166, 172, 173, 177, 181, 192, 198, 214, 215, 220, 224, 227, 237, 256, 260, 267, 270, 288, 291, 300, 306, 313, 315, 334, 343, 425, 429, 465, 466, 473, 481, 486, 494, 501, 505, 509, 547, 560, 566, 567, 597, 601, 617, 636, 640, 641, 650, 661, 668, 722, 728], "ζ = 1/2": [-18, -4, 49, 53, 56, 64, 74, 85, 98, 100, 106, 113, 122, 126, 128, 136, 141, 143, 158, 170, 173, 176, 180, 187, 209, 213, 214, 220, 223, 226, 243, 246, 261, 267, 274, 284, 295, 301, 302, 315, 316, 332, 351, 429, 439, 464, 467, 470, 477, 487, 493, 505, 505, 521, 546, 558, 565, 566, 597, 598, 611, 638, 638, 640, 654, 656, 670, 725, 726]}, "(ζ, ζ, 0)": {"ζ = 0": [-27, -27, -16, 0, 0, 0, 88, 88, 94, 97, 97, 112, 112, 115, 130, 130, 141, 166, 170, 171, 171, 180, 180, 193, 197, 217, 217, 222, 222, 235, 237, 237, 261, 271, 271, 291, 291, 300, 300, 313, 317, 339, 339, 422, 422, 465, 465, 476, 486, 486, 496, 496, 497, 506, 548, 562, 567, 567, 597, 597, 633, 635, 641, 641, 643, 666, 666, 720, 729], "ζ = 1/8*": [-45, 14, 25, 29, 46, 55, 82, 83, 93, 98, 102, 112, 118, 120, 129, 130, 140, 161, 165, 173, 173, 180, 180, 192, 196, 215, 215, 220, 223, 230, 235, 254, 261, 268, 269, 290, 290, 300, 305, 314, 315, 334, 343, 425, 427, 465, 465, 473, 482, 486, 493, 500, 505, 507, 547, 561, 566, 567, 597, 600, 619, 636, 641, 641, 649, 662, 667, 722, 728], "ζ = 1/3*": [2, 2, 50, 50, 57, 64, 89, 89, 91, 102, 102, 115, 118, 132, 132, 133, 143, 143, 159, 165, 165, 179, 179, 180, 210, 210, 222, 224, 224, 235, 239, 239, 262, 263, 263, 295, 295, 299, 307, 316, 320, 320, 357, 436, 436, 466, 466, 467, 484, 487, 487, 504, 514, 514, 546, 563, 563, 565, 597, 603, 603, 636, 638, 638, 654, 654, 672, 726, 726], "ζ = 1/2": [-18, -4, 49, 53, 56, 64, 74, 85, 98, 100, 106, 113, 122, 126, 128, 136, 141, 143, 158, 170, 173, 176, 180, 187, 209, 213, 214, 220, 223, 226, 243, 246, 261, 267, 274, 284, 295, 301, 302, 315, 316, 332, 351, 429, 439, 464, 467, 470, 477, 487, 493, 505, 505, 521, 546, 558, 565, 566, 597, 598, 611, 638, 638, 640, 654, 656, 670, 725, 726]}, "(0, 0, ζ)": {"ζ = 0": [-27, -27, -16, 0, 0, 0, 88, 88, 94, 97, 97, 112, 112, 115, 130, 130, 141, 166, 170, 171, 171, 180, 180, 193, 197, 217, 217, 222, 222, 235, 237, 237, 261, 271, 271, 291, 291, 300, 300, 313, 317, 339, 339, 422, 422, 465, 465, 476, 486, 486, 496, 496, 497, 506, 548, 562, 567, 567, 597, 597, 633, 635, 641, 641, 643, 666, 666, 720, 729], "ζ = 1/4*": [31, 41, 43, 63, 77, 81, 86, 86, 94, 98, 100, 103, 109, 110, 129, 132, 143, 151, 153, 163, 170, 176, 181, 191, 200, 211, 215, 221, 226, 227, 236, 249, 258, 272, 279, 287, 289, 297, 297, 315, 326, 330, 343, 422, 446, 470, 474, 477, 479, 484, 490, 491, 508, 511, 521, 547, 570, 578, 586, 604, 621, 640, 640, 646, 656, 656, 669, 719, 725], "ζ = 1/2": [59, 59, 69, 69, 85, 85, 88, 88, 96, 96, 96, 108, 108, 113, 118, 118, 146, 157, 160, 160, 173, 173, 180, 184, 198, 209, 209, 229, 229, 230, 236, 236, 252, 252, 285, 285, 295, 295, 306, 306, 326, 336, 336, 455, 455, 457, 466, 466, 484, 484, 490, 505, 505, 505, 521, 560, 560, 575, 596, 596, 607, 642, 642, 646, 661, 661, 668, 720, 722]}}, "density_of_states": {"bin_width_cm-1": 40, "percent_of_modes": [1, 7, 11, 8, 8, 9, 6, 8, 3, 0, 2, 6, 7, 3, 5, 4, 8, 0, 2], "percent_imaginary": 0.3}, "mean_frequency_cm-1": null, "zero_point_energy_meV_per_atom": null, "vibrational_entropy_J_per_K_mol_atoms": null, "isochoric_heat_capacity_J_per_K_mol_atoms": null}, "structure": {"cell": {"a": 8.243, "c": 5.227}, "sites": [["La", "3e", 0.4267, 0, 0], ["Ga", "2d", "1/3", "2/3", 0.4699], ["Ga", "3f", 0.7581, 0, 0.5], ["Ta", "1a", 0, 0, 0], ["O", "2d", "1/3", "2/3", 0.8168], ["O", "6g", 0.0773, 0.2198, 0.7622], ["O", "6g", 0.1453, 0.6875, 0.3058]], "relaxed_in": "r²SCAN", "starting_structure": "a calculated one from the Materials Project"}, "ground_state": {"method": "r²SCAN", "program": "our DFT code", "energy_above_hull_meV_per_atom": 71, "magnetic_order": "none"}, "notes_on_the_results": {"notes": ["There are imaginary modes at 2 of the 4 wavevectors that were calculated. The lowest calculated mode is 27i cm⁻¹ at Γ. It has 53% of its kinetic energy on O, 28% on La and 10% on Ga. O moves furthest. So the crystal, as calculated, would distort at 0 K, unless zero-point motion prevents it. Heat can make such a structure stable, which harmonic phonons can't show. The interpolation between the waves goes down to 45i cm⁻¹, which may be its own error.", "The sums over the modes don't count as values, since they need every mode to be real. With every imaginary mode, which is 0.3% of all, taken as a real one of the same size, the sums over the zone give a mean frequency of 326 cm⁻¹, a zero-point energy of 60.6 meV per atom, and at 298 K an entropy of 23.0 and a heat capacity of 19.7 J/(K·mol of atoms). The lowest gap in the spectrum runs from 357 to 417 cm⁻¹.", "It's calculated as a metal, without LO–TO splitting, so if the real crystal has a gap, the top of each band of modes may be too low.", "The dispersion's lines are in the reciprocal axes of the conventional cell, and run from Γ up to the wave that doubles the primitive cell. A point with * is interpolated, which is least sure for the lowest branches, and can make a real mode imaginary. A mode with * that lies below the lowest calculated one may be the interpolation's own error. Here the interpolation may well make the lowest modes too soft.", "The remaining notes are on the crystal's structure and ground state.", "The ground state's Fermi level lies about 0.8 eV above a gap of about 4.3 eV, with 1 electron between them for every 23 atoms.", "Spin–orbit coupling takes the ground state's density of states at the Fermi level from 0.15 to 0.10 per eV per atom."]}, "run_times": {"this_property": ["Our DFT code, r²SCAN single point, 173 runs: from 23 s (23 atoms, 216 k-points) to 8.6 min (46 atoms, 288 k-points) on 16 vCPUs, summing to 7.1 h.", "phonopy, phonon spectrum and thermal properties from given force constants (23 atoms): 3 s on 4 vCPUs (AMD EPYC).", "phonopy, phonon density of states from given force constants (23 atoms): 2 s on 4 vCPUs (AMD EPYC).", "phonopy, phonon dispersion from given force constants (23 atoms): 2 s on 4 vCPUs (AMD EPYC).", "Together these used 113 vCPU-hours."]}}